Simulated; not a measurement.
{"formula": "InTe", "space_group": "I4/mcm", "property": "lattice thermal conductivity", "of": {"temperature_K": 300}, "method": {"name": "harmonic phonons by finite displacements in r²SCAN+rVV10", "program": "Our DFT code for the forces and phonopy 4.13 for the interpolation, with our own scripts for the force constants and sums", "known_error": "In our tests of r²SCAN, 11 of 136 crystals with a measured structure had an imaginary mode, and in 7 crystals whose lowest mode was at 20i to 73i cm⁻¹, VASP's lay within 9 cm⁻¹ of it."}, "notes": ["The electrons are smeared by 0.15 eV, which weakens any anomaly that comes from the Fermi surface.", "In a metal an imaginary mode can depend on the functional: in our test on a compound without moments, one of about 70i cm⁻¹ in r²SCAN was a real 75 in PBEsol.", "The k-points can move a metal's low modes far: in our tests a denser mesh raised one by half in one metal, and made a large imaginary one real in another.", "The values leave out spin–orbit coupling.", "The remaining notes are on the crystal's structure and ground state.", "A real form can lie above another if it is made at high pressure or temperature. DFT can also misrank two forms, as r²SCAN puts rutile above anatase, and hcp Co above bcc."], "caution": "Some of these results are doubtful; see the notes after them.", "values": {"conductivity_W_per_m_K": null}, "structure": {"cell": {"a": 8.464, "c": 7.159}, "sites": [["In", "4a", 0, 0, 0.25], ["In", "4b", 0, 0.5, 0.25], ["Te", "8h", 0.1827, 0.6827, 0]], "relaxed_in": "r²SCAN+rVV10", "starting_structure": "a calculated one from the Materials Project"}, "measured": ["The measured thermal conductivity of the lattice is 1.2 W/(m K), along c, at 300 K, on a single crystal (Misra et al., Physical Review Research, 2020).", "Defects scatter too, so a real sample's value tends to lie below a perfect crystal's."], "ground_state": {"method": "r²SCAN+rVV10", "program": "our DFT code", "energy_above_hull_meV_per_atom": 67, "magnetic_order": "none"}, "notes_on_the_results": {"notes": ["No conductivity was calculated, since the Boltzmann equation needs every phonon to be real.", "The imaginary modes weren't calculated again with more k-points, although too few can make one where the bands are steep.", "There are imaginary modes at 3 of the 4 wavevectors that were calculated. The lowest calculated mode is 31i cm⁻¹ at Γ. It has 55% of its kinetic energy on Te and 45% on In. In moves furthest. So the crystal, as calculated, would distort at 0 K, unless zero-point motion prevents it. Heat can make such a structure stable, which harmonic phonons can't show.", "The remaining notes are on the crystal's structure and ground state.", "The crystal lies 67 meV per atom above another structure of this formula, one built by analogy with a form of InSe, in space group R3m.", "The ground state's bands, in r²SCAN+rVV10, touch or overlap only slightly, and that functional can close a real gap."]}, "run_times": {"this_property": ["Our DFT code, r²SCAN+rVV10 single point (8 atoms, 360 k-points): 18 s on 4 vCPUs (AMD EPYC).", "Our DFT code, r²SCAN+rVV10 single point, 19 runs: from 20 s (8 atoms, 360 k-points) to 2.1 min (16 atoms, 180 k-points) on 16 vCPUs, summing to 16 min.", "phonopy, phonon spectrum and thermal properties from given force constants (8 atoms): 2 s on 4 vCPUs (AMD EPYC).", "phonopy, phonon density of states from given force constants (8 atoms): 2 s on 4 vCPUs (AMD EPYC).", "Together these used 4.3 vCPU-hours."]}}